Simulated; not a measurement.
{"formula": "Sc4Ti2Ga3N3", "space_group": "C2/c", "property": "Bader charges", "method": {"name": "r²SCAN, with Bader's analysis of the density", "program": "our DFT code", "known_error": "In our tests on over 100 crystals, our DFT code's and VASP's mean charges of an element differed by 0.01 e in the median, and by about 0.3 e at most, in perchlorates, where our DFT code's match a calculation with all the electrons."}, "notes": ["A Bader charge is not an oxidation state: in a salt it's usually smaller, and in an alloy it also counts how the atoms share the space.", "Our own script averages the atoms' charges, and gives any maximum of the density on a bond between two like atoms of a non-metal or metalloid to those atoms.", "Electrons between the atoms, as in an electride, count as an atom's unless the density has a maximum there."], "structure": {"cell": {"a": 9.481, "b": 5.481, "c": 13.915, "beta": 103.24}, "sites": [["Sc", "8f", 0.1142, 0.0797, 0.0923], ["Sc", "8f", 0.2172, 0.0856, 0.4078], ["Ti", "8f", 0.0589, 0.4147, 0.9223], ["Ga", "4e", 0, 0.867, 0.25], ["Ga", "8f", 0.1419, 0.4413, 0.2492], ["N", "4c", 0.25, 0.25, 0], ["N", "8f", 0.081, 0.2572, 0.5]], "relaxed_in": "r²SCAN", "starting_structure": "a calculated one from the Open Quantum Materials Database"}, "values": {"mean_charges_e": {"Sc": 1.6, "Ti": 1.49, "Ga": -1.17, "N": -1.96}, "mean_basin_volumes_Å3": {"Sc": 10.5, "Ti": 10.1, "Ga": 24.6, "N": 13.4}}, "ground_state": {"method": "r²SCAN", "program": "our DFT code", "energy_above_hull_meV_per_atom": 46, "magnetic_order": "none"}, "run_times": {"this_property": ["Our DFT code, r²SCAN single point with Bader charges (24 atoms, 300 k-points): 58 s on 16 vCPUs (Intel Xeon)."]}}